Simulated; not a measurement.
{"formula": "SmCdTl", "space_group": "P6_3/mmc", "property": "phonon-limited electrical resistivity", "method": {"name": "An attempt at harmonic phonons and their coupling to the electrons by linear response in r²SCAN, without spin–orbit coupling", "program": "our DFT code", "known_error": "In our tests, several metals that have been made had an imaginary phonon in PBEsol, and of the 48 that didn't, three had one in r²SCAN."}, "notes": ["The run wasn't on the structure given, but on the one to which it relaxes again in r²SCAN without moments.", "The remaining notes are on the crystal's structure and ground state.", "A real form can lie above another if it is made at high pressure or temperature. DFT can also misrank two forms, as r²SCAN puts rutile above anatase, and hcp Co above bcc.", "Sm is calculated as trivalent, with its 4f electrons held in the core, so their moment and levels are left out. Its PAW file is pslibrary's, regenerated with an added f projector that was set by agreement with VASP.", "The ground state's values with spin–orbit coupling are our DFT code's without it, plus the changes that VASP finds in r²SCAN, since our DFT code can't add it with our PAW files that hold 4f electrons in the core."], "caution": "The crystal's structure or ground state is in some doubt; see the notes after the results.", "structure": {"cell": {"a": 4.934, "c": 7.409}, "sites": [["Sm", "2a", 0, 0, 0], ["Cd", "2c", "1/3", "2/3", 0.25], ["Tl", "2d", "1/3", "2/3", 0.75]], "relaxed_in": "r²SCAN", "starting_structure": "a calculated one from the Materials Project"}, "values": {"resistivity_300K_microohm_cm": null}, "ground_state": {"method": "r²SCAN", "program": "our DFT code", "energy_above_hull_meV_per_atom": 58, "magnetic_order_without_4f_moments": "antiferromagnetic"}, "notes_on_the_results": {"notes": ["No value is given. The ground state has moments, which a run in PBEsol didn't keep, and this calculation is of the crystal without them.", "In r²SCAN it has an imaginary harmonic phonon, of 9.8i meV at Γ. The crystal may distort, or be held by its atoms' own motion, or the functional may be wrong. In that phonon, Cd has 71% of the atoms' mean square displacement and Tl 28%. That displacement is 100% along c. Of the mean square motion between Cd and its nearest neighbours (Tl), nearly all is across the bonds.", "The remaining notes are on the crystal's structure and ground state.", "The crystal lies 58 meV per atom above another structure of this formula, one from OQMD in space group P6_3mc.", "Only some starts reach its moments, and DFT often gives such a metal moments that the real one lacks, so this one's may not be real. In the real crystal, ordered 4f spins can induce such weak moments, and set their order."]}, "run_times": {"this_property": ["Our DFT code, r²SCAN single point, 2 runs (6 atoms): 7 s (75 k-points) and 17 s (700 k-points) on 4 vCPUs (Intel Xeon).", "Our DFT code, r²SCAN relaxation (6 atoms, 320 k-points, 5 steps): 19 s on 4 vCPUs (Intel Xeon).", "Our DFT code, r²SCAN DFPT electron–phonon coupling with its ground state, Boltzmann resistivity and Eliashberg equations, stopped early after an imaginary phonon (6 atoms, 144 k-points, 18-point q-mesh): 2.6 min on 16 vCPUs (Intel Xeon).", "Together these used 44 vCPU-minutes."]}}